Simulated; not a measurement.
{"material": "amorphous SiO₂/largely crystalline HfO₂ with an oxide layer of 50% Sm and 50% V", "family": "dipole layers between amorphous silica and largely crystalline hafnia", "design": {"dopant": "Sm", "codopant": "V", "share": 50}, "added_cations_1e14_per_cm2": {"Sm": 3.63, "V": 3.63}, "method": "Learned potentials made this structure. NEP89 quenched the two films, and PET-MAD relaxed them, and then, with every mass set to 25 u, melted the middle of the stack at 5000 K, held it at 3200 K for 4.5 ps, cooled it to 1400 K in 9 ps and then to 100 K, and relaxed it. r²SCAN in our DFT code at 500 eV (PAW, Γ point, dipole correction) then relaxed it for up to 12 steps, towards 0.12 eV/Å. Atoms tagged 0 stayed where the potentials put them, and those tagged 2 moved as one body. The undoped stacks' and crystalline oxides' values were calculated beforehand in our DFT code, with the same PAW files. A threshold shift is the vacuum step of a blank, which is the same stack with a layer of HfO₂, less this stack's. The learned potential is poor for open 4f shells, so it melted Y in place of Sm, and only the DFT relaxation tells the two apart. There Sm is trivalent, with its 4f electrons held in the core, so their levels are left out of the gap.", "check_against_measurements": "This method missed its check: for six elements, differences between mean shifts were 0.32 V off, where 0.25 was allowed and predicting no change gives 0.44. That supports a large change's direction, and not its size. The other quantities are unchecked. No measured shift was compared for Sm. No measured shift was compared for V.", "limits": "There is no silicon channel, gate metal or fixed charge, and the layer was put at the interface by hand. The potentials have no explicit long-range electrostatics. PET-MAD's energies favour large dipoles more than r²SCAN's do, so it probably exaggerates differences between layers. The slab's free faces can set its gap. The melt's height is fixed by an assumed volume for each oxide, which the added thickness mostly repeats.", "note": "This is one small glass. Its step scatters from glass to glass by 0.6 to 1.2 V, depending on the layer, so only the mean of many is a prediction. A state's shares are as our DFT code divides it among the atoms, and another division would give other shares.", "caution": "Some of these results are doubtful; see the notes after them.", "zero_of_the_shifts": "The blank only adds HfO₂ to HfO₂, which should shift nothing, yet its vacuum step lies 0.26 ± 0.05 V from that of the stack with no layer, for an unknown cause. So the zero of these shifts is unsure by about that much, and those from the blank were mostly more negative than the measured ones. This layer's mean shift is negative from the blank and positive from the stack with no layer, so the calculation doesn't show which way it moves a threshold.", "threshold_shift_of_all_cells_V": {"mean": -0.241, "standard_error": 0.066, "cells": 127, "mean_from_the_stack_with_no_layer": 0.026}, "r2SCAN": {"vacuum_step_hafnia_less_silica_eV": -0.961, "slab_gap_eV": 1.293, "highest_filled_state_shares": {"O": 0.95, "Si": 0.0, "Hf": 0.05, "Sm": 0.0, "V": 0.0}, "lowest_empty_state_shares": {"O": 0.27, "Si": 0.02, "Hf": 0.0, "Sm": 0.0, "V": 0.71}, "threshold_shift_V": -0.714, "largest_force_left_eV_per_angstrom": 0.898, "dopants": {"Sm": {"effective_coordination_number": 5.25, "oxygen_bond_angstrom": 2.353, "share_of_its_oxygens_on_Si": 0.48, "share_of_its_oxygens_on_Hf": 0.52}, "V": {"effective_coordination_number": 4.12, "oxygen_bond_angstrom": 1.722, "share_of_its_oxygens_on_Si": 0.38, "share_of_its_oxygens_on_Hf": 0.38}}, "Si_O_Si_bridges": 40, "oxygens_on_one_Si": 17, "O_O_bonds": 0}, "structure_from_the_learned_potentials": {"cell_angstrom": [10.5, 10.5, 30.0], "elements": "O O O Si O O O Si Si Si O O O O Si O O O O O O O O O O Si Si O O O Si Si O Si O O Si O O O Si Si Si O Si O O Si O O O O O O O O Si O Si O O Si Si O Si O Si Si O Si O O O Hf O O Hf O O Hf O O O Hf O O Hf Hf Hf O O Hf Hf O O O Hf Hf O O O O O O O Hf O Hf Hf Hf O O O O O O O Hf O O Hf O O Hf O Hf O O O Hf Hf O Hf O O O O O O O O Hf Hf O Sm O V O O O O Sm O O O O O O O Sm V O O Sm O V O V", "tags": "100111011010110110000010100110101110001000001010011100100010110000110111221221111112122221112211212222122111121212221111221121111111212112222121111111111111111111111111", "positions_angstrom": [[1.455, 9.601, 12.005], [8.244, 7.063, 5.406], [1.873, 1.411, 7.225], [3.88, 5.186, 14.367], [3.265, 5.679, 12.959], [2.404, 6.083, 10.342], [1.326, 9.439, 7.494], [6.554, 6.472, 10.905], [9.8, 2.732, 9.843], [7.905, 9.722, 8.701], [5.435, 4.883, 14.198], [9.821, 8.393, 6.684], [7.493, 6.392, 12.197], [1.199, 3.914, 12.67], [4.308, 3.884, 6.614], [4.307, 10.087, 11.889], [5.829, 3.108, 10.269], [9.495, 9.501, 9.031], [7.973, 9.884, 5.49], [5.726, 4.216, 5.891], [7.394, 2.097, 5.758], [3.8, 10.243, 7.719], [2.453, 9.363, 17.256], [7.485, 3.846, 7.807], [7.316, 5.876, 9.579], [7.238, 3.66, 6.194], [0.405, 1.994, 6.974], [0.682, 2.488, 10.658], [6.988, 3.346, 12.64], [1.698, 5.361, 7.961], [3.529, 6.084, 17.214], [2.68, 9.256, 8.342], [3.184, 3.676, 10.725], [2.921, 9.311, 11.39], [8.418, 2.208, 10.595], [7.784, 0.582, 7.82], [1.443, 4.853, 6.43], [3.001, 4.612, 5.92], [3.594, 6.355, 15.526], [8.394, 4.509, 5.416], [8.338, 4.94, 8.665], [3.43, 1.327, 7.615], [1.965, 6.646, 8.9], [0.536, 7.417, 8.957], [0.723, 9.367, 13.429], [4.382, 4.26, 8.218], [9.454, 4.307, 9.648], [0.031, 8.687, 8.087], [7.431, 8.528, 7.663], [2.596, 9.678, 9.875], [4.266, 7.227, 18.151], [2.652, 1.794, 12.464], [0.649, 3.451, 6.338], [0.347, 5.81, 5.627], [7.001, 10.075, 9.967], [4.195, 2.248, 6.527], [9.213, 5.822, 5.942], [9.158, 5.789, 7.569], [6.691, 3.82, 14.18], [9.852, 1.128, 6.094], [7.808, 5.42, 19.649], [1.97, 2.917, 11.561], [8.248, 0.815, 6.266], [3.086, 7.684, 8.281], [8.273, 8.459, 6.247], [10.147, 2.132, 8.37], [3.552, 6.271, 11.474], [4.345, 3.323, 9.599], [3.798, 1.894, 9.087], [6.935, 2.447, 11.29], [3.423, 7.844, 11.751], [5.038, 5.806, 10.983], [9.279, 0.981, 22.318], [5.355, 9.818, 23.019], [5.574, 9.133, 20.719], [4.081, 2.675, 24.217], [5.554, 6.138, 22.706], [8.516, 9.836, 20.19], [9.637, 7.883, 21.848], [0.951, 5.807, 19.098], [7.252, 4.068, 17.325], [10.086, 5.687, 20.676], [9.993, 4.512, 18.273], [2.974, 7.7, 23.963], [7.244, 7.967, 18.586], [1.187, 4.351, 22.524], [5.448, 2.605, 22.676], [7.908, 0.938, 23.855], [0.517, 6.347, 22.506], [4.334, 4.75, 17.544], [3.06, 9.431, 20.359], [6.712, 9.872, 19.34], [2.734, 4.354, 23.826], [3.535, 9.655, 24.412], [9.016, 3.718, 22.034], [10.417, 2.35, 20.314], [0.116, 2.549, 22.783], [9.709, 0.765, 19.212], [6.154, 8.086, 23.508], [7.003, 5.926, 24.204], [3.941, 4.258, 22.181], [6.469, 4.324, 22.3], [3.009, 3.86, 14.788], [8.868, 9.459, 23.817], [1.28, 8.296, 23.054], [8.834, 8.291, 17.159], [8.18, 2.156, 19.006], [7.144, 1.992, 17.002], [9.01, 3.768, 19.979], [8.13, 7.56, 23.378], [2.953, 1.231, 18.876], [9.277, 2.608, 24.336], [6.036, 0.644, 17.969], [1.604, 2.684, 24.389], [1.705, 6.109, 24.268], [1.258, 0.692, 22.848], [1.929, 6.411, 17.369], [8.62, 7.169, 20.169], [8.625, 10.4, 17.564], [9.967, 7.536, 18.635], [10.366, 9.788, 22.255], [4.008, 7.728, 22.305], [9.16, 6.528, 16.189], [3.677, 3.8, 20.284], [6.292, 10.495, 24.594], [3.786, 7.685, 20.23], [2.058, 9.57, 14.416], [0.585, 10.286, 20.425], [7.285, 6.972, 21.681], [2.41, 0.713, 20.722], [9.051, 4.485, 16.486], [6.063, 8.08, 10.892], [8.041, 4.252, 23.702], [7.783, 0.462, 15.23], [6.572, 0.877, 22.29], [1.993, 6.762, 20.611], [2.396, 2.594, 21.23], [6.802, 2.69, 24.185], [9.433, 5.984, 23.714], [3.958, 0.879, 22.341], [4.16, 5.966, 24.226], [9.898, 0.638, 15.706], [2.834, 1.074, 23.987], [2.161, 4.361, 19.104], [6.054, 5.716, 18.507], [3.128, 1.263, 16.166], [2.347, 0.528, 17.438], [7.999, 4.715, 14.612], [0.57, 0.895, 17.512], [7.442, 8.269, 15.384], [5.2, 2.631, 20.523], [8.631, 6.802, 13.956], [4.91, 5.865, 20.428], [10.313, 9.136, 16.135], [0.878, 1.997, 14.837], [6.38, 1.011, 11.823], [5.258, 10.014, 14.778], [0.194, 7.838, 13.73], [7.11, 9.281, 12.873], [1.545, 7.916, 15.774], [6.859, 9.696, 14.578], [9.053, 2.427, 16.268], [0.31, 4.618, 15.191], [3.473, 0.737, 14.099], [10.09, 10.446, 13.791], [6.105, 9.76, 11.463], [6.313, 2.63, 15.203], [1.298, 3.552, 14.378]]}, "structure_after_r2SCAN": {"cell_angstrom": [10.5, 10.5, 30.0], "elements": "O O O Si O O O Si Si Si O O O O Si O O O O O O O O O O Si Si O O O Si Si O Si O O Si O O O Si Si Si O Si O O Si O O O O O O O O Si O Si O O Si Si O Si O Si Si O Si O O O Hf O O Hf O O Hf O O O Hf O O Hf Hf Hf O O Hf Hf O O O Hf Hf O O O O O O O Hf O Hf Hf Hf O O O O O O O Hf O O Hf O O Hf O Hf O O O Hf Hf O Hf O O O O O O O O Hf Hf O Sm O V O O O O Sm O O O O O O O Sm V O O Sm O V O V", "tags": "100111011010110110000010100110101110001000001010011100100010110000110111221221111112122221112211212222122111121212221111221121111111212112222121111111111111111111111111", "positions_angstrom": [[1.521, 9.544, 12.018], [8.244, 7.063, 5.406], [1.873, 1.411, 7.225], [3.878, 5.118, 14.346], [3.286, 5.705, 12.958], [2.428, 6.087, 10.336], [1.326, 9.439, 7.494], [6.611, 6.447, 10.951], [9.81, 2.717, 9.838], [7.905, 9.722, 8.701], [5.385, 4.682, 14.088], [9.821, 8.393, 6.684], [7.567, 6.365, 12.227], [1.223, 3.93, 12.535], [4.308, 3.884, 6.614], [4.366, 10.068, 11.875], [5.867, 3.092, 10.219], [9.495, 9.501, 9.031], [7.973, 9.884, 5.49], [5.726, 4.216, 5.891], [7.394, 2.097, 5.758], [3.8, 10.243, 7.719], [2.972, 9.746, 17.283], [7.485, 3.846, 7.807], [7.35, 5.874, 9.599], [7.238, 3.66, 6.194], [0.405, 1.994, 6.974], [0.718, 2.456, 10.604], [7.05, 3.326, 12.576], [1.698, 5.361, 7.961], [3.3, 5.527, 17.327], [2.68, 9.256, 8.342], [3.224, 3.703, 10.687], [2.976, 9.305, 11.381], [8.442, 2.156, 10.576], [7.784, 0.582, 7.82], [1.443, 4.853, 6.43], [3.001, 4.612, 5.92], [3.707, 6.118, 15.631], [8.394, 4.509, 5.416], [8.338, 4.94, 8.665], [3.43, 1.327, 7.615], [1.965, 6.646, 8.9], [0.536, 7.417, 8.957], [0.985, 9.331, 13.534], [4.382, 4.26, 8.218], [9.449, 4.29, 9.65], [0.031, 8.687, 8.087], [7.431, 8.528, 7.663], [2.612, 9.684, 9.873], [3.886, 6.97, 18.025], [2.724, 1.792, 12.374], [0.649, 3.451, 6.338], [0.347, 5.81, 5.627], [6.98, 10.098, 9.939], [4.195, 2.248, 6.527], [9.213, 5.822, 5.942], [9.158, 5.789, 7.569], [6.676, 3.686, 14.127], [9.852, 1.128, 6.094], [7.954, 5.434, 19.37], [2.018, 2.897, 11.48], [8.248, 0.815, 6.266], [3.086, 7.684, 8.281], [8.273, 8.459, 6.247], [10.147, 2.132, 8.37], [3.588, 6.262, 11.47], [4.377, 3.315, 9.582], [3.798, 1.894, 9.087], [6.955, 2.413, 11.249], [3.511, 7.84, 11.694], [5.086, 5.798, 11.006], [9.483, 0.954, 22.14], [5.56, 9.791, 22.84], [6.062, 9.325, 20.859], [4.286, 2.648, 24.038], [5.759, 6.112, 22.528], [8.984, 9.734, 20.097], [9.84, 7.846, 21.695], [0.892, 5.732, 18.932], [7.321, 3.805, 17.346], [10.147, 5.592, 20.545], [10.115, 4.306, 18.212], [3.179, 7.674, 23.784], [7.495, 8.138, 18.542], [1.391, 4.324, 22.345], [5.653, 2.578, 22.498], [8.113, 0.912, 23.676], [0.721, 6.32, 22.328], [4.541, 4.458, 17.399], [3.604, 9.406, 19.945], [7.052, 10.158, 19.479], [2.939, 4.327, 23.647], [3.74, 9.629, 24.233], [9.17, 3.634, 21.863], [10.53, 2.416, 20.09], [0.32, 2.522, 22.605], [10.017, 0.76, 19.107], [6.358, 8.06, 23.329], [7.208, 5.899, 24.025], [4.145, 4.231, 22.002], [6.673, 4.297, 22.121], [2.913, 3.831, 14.691], [9.073, 9.432, 23.638], [1.484, 8.269, 22.875], [9.054, 8.251, 17.097], [8.186, 1.819, 19.1], [7.229, 1.775, 16.877], [8.932, 3.667, 19.871], [8.334, 7.533, 23.199], [3.26, 1.574, 18.834], [9.482, 2.581, 24.157], [6.164, 0.449, 17.836], [1.808, 2.657, 24.21], [1.909, 6.083, 24.089], [1.463, 0.665, 22.669], [1.7, 6.044, 17.019], [8.747, 7.184, 20.041], [8.88, 10.419, 17.42], [10.211, 7.417, 18.529], [10.57, 9.762, 22.076], [4.212, 7.701, 22.126], [8.938, 6.36, 16.314], [3.809, 3.626, 20.101], [6.496, 10.468, 24.415], [3.74, 7.482, 20.074], [2.341, 9.806, 14.39], [0.971, 10.305, 20.265], [7.495, 6.87, 21.528], [2.807, 0.584, 20.561], [9.056, 4.325, 16.483], [6.125, 8.059, 10.899], [8.245, 4.225, 23.523], [7.932, 0.45, 15.14], [6.776, 0.85, 22.111], [1.956, 6.762, 20.504], [2.494, 2.52, 21.043], [7.006, 2.664, 24.006], [9.638, 5.957, 23.535], [4.162, 0.852, 22.162], [4.364, 5.94, 24.047], [10.093, 0.545, 15.716], [3.038, 1.048, 23.808], [2.654, 4.753, 18.798], [6.176, 5.836, 18.164], [3.349, 1.609, 16.058], [2.665, 0.873, 17.362], [7.947, 4.54, 14.656], [0.859, 0.995, 17.416], [7.846, 8.282, 15.208], [5.394, 2.559, 20.374], [9.03, 6.545, 13.944], [5.157, 5.99, 20.241], [10.677, 9.067, 16.261], [0.828, 2.054, 14.706], [6.33, 1.029, 11.825], [5.512, 9.784, 14.687], [0.654, 7.776, 13.922], [7.342, 9.362, 12.696], [2.221, 8.107, 15.931], [7.131, 9.64, 14.436], [9.168, 2.31, 16.247], [0.13, 4.654, 14.958], [3.981, 0.989, 13.998], [10.212, 10.261, 13.864], [6.159, 9.733, 11.446], [6.247, 2.406, 15.044], [1.218, 3.588, 14.236]]}, "notes_on_the_results": {"known_limit": "Where our DFT code holds a lanthanide's 4f shell in the core, it uses pslibrary's PAW files with an added f projector. That projector was set by agreement with VASP, so a repeat in VASP isn't wholly independent. "}, "run_times": ["melt and quench of 2 cells with the learned potential PET-MAD, 64 runs (168 atoms): 2,203 to 5,305 s each on 4 vCPUs (AMD EPYC, Intel Xeon).", "r²SCAN relaxation in our DFT code, 128 runs (168 atoms): 153 to 782 s each on 16 vCPUs (AMD EPYC, Intel Xeon).", "HSE06 single point in our DFT code, 4 runs (168 atoms): 536 to 917 s each on 16 vCPUs (AMD EPYC)."]}